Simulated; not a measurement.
{"formula": "Cr3FeB2", "space_group": "Fmm2", "property": "phonon-limited electrical resistivity", "method": {"name": "An attempt at harmonic phonons and their coupling to the electrons by linear response in r²SCAN, without spin–orbit coupling, and then at the Boltzmann equation, whose result our own script scales to the converged plasma energy", "program": "dft", "known_error": "In our tests it gave 0.35 to 1.6 times the measured resistivities of 37 compounds, and typically 0.85 times."}, "notes": ["The remaining notes are on the crystal's structure and ground state.", "r²SCAN puts the magnetic metals Cr, Fe and Co too low in energy beside many of their compounds, so one that has been made can seem unstable, most of all where that element is among its competing phases.", "r²SCAN can give a metal moments that are too large, or that the real one lacks, and can choose the wrong order."], "caution": "Some of these results are doubtful; see the notes after them.", "values": {"resistivity_300K_microohm_cm": null}, "structure": {"cell": {"a": 4.229, "b": 7.195, "c": 7.239}, "sites": [["Cr", "4a", 0, 0, 0], ["Cr", "8c", 0, 0.1614, 0.3334], ["Fe", "4a", 0, 0, 0.6661], ["B", "8b", 0.25, 0.25, 0.0838]], "relaxed_in": "r²SCAN", "starting_structure": "a calculated one from the Open Quantum Materials Database"}, "ground_state": {"method": "r²SCAN", "program": "dft", "energy_above_hull_meV_per_atom": 98, "magnetic_order": "ferrimagnetic"}, "notes_on_the_results": {"notes": ["No value is given. The ground state has moments, which a run in PBEsol didn't keep, and this calculation is of the crystal without them.", "The run's numbers follow all the same. They may be far off.", "The DFT code relaxed the crystal again in r²SCAN, where its volume is 2.3% smaller. Linear response gave its harmonic phonons and their coupling to the electrons, on a mesh that stands for a supercell 12 Å wide. The electrons' smearing of 0.4 eV, with which the phonons were calculated, can hide a weak charge-density wave. For the sums over the Fermi surface, the phonons and their coupling were interpolated onto a much denser mesh.", "By the Boltzmann equation, phonons give a perfect crystal 44.3 μΩ cm at 300 K, as the inverse of its mean conductivity. It is 25.5 along a, 71.0 along b and 69.6 along c.", "Carriers, in r²SCAN: a plasma energy of 3.62 eV, 1.03 states per eV per atom at the Fermi level, and a root mean square speed of 0.21 × 10⁶ m/s. The plasma energy is a root mean square over directions. It is 4.72 along a, 2.84 along b and 3.02 along c. The density of states is averaged over much less than 0.1 eV, and a mean over that range differs from it.", "Scattering: λ = 0.52, and λ_tr = 0.56 with each collision counted by how much it turns the current. Half of λ_tr comes from phonons under 33.2 meV. The lifetime, by Drude's formula, is 8.41 fs.", "In μΩ cm, the resistivity is 1207 λ_tr over the square of the plasma energy in eV, times 0.85 for how fully 300 K excites the phonons, and times 1.02 for the rest: the current favours the states that scatter least, and the bands change within kT of the Fermi level. With only the temperature and the phonons' excitation changed, as in Ziman's formula, it rises by 0.436% per K at 300 K, and falls to 2.56 μΩ cm at 77 K, where that formula errs high. Half of the resistivity at 77 K comes from phonons under 28.7 meV.", "The mean free path, weighted by the current, is 2.16 nm. That is so short that a real crystal's resistivity would begin to saturate, below this value. A square wire 8 nm wide along a, the best of three directions at right angles, would have 29.2 μΩ cm, if its walls scatter every electron diffusely. Wires in other directions may differ: in our two tests on cubic metals, they gave up to 7% more in NiAl, and about twice as much in ReO₃.", "By Drude's formula, the resistivity is scaled from the plasma energy on the Fermi surface's mesh to the converged one. The mean free path isn't scaled, and its change with the mesh isn't given. With an eighth of the points on the mesh for the Fermi surface, the resistivity comes out within 1%, and the wire's differs by 1%. The density of states on the mesh for the Fermi surface is 3% below the converged one, so λ is probably about as much too low. The figure that is given for the states at the Fermi level is the converged one, and not the mesh's. The phonons' own mesh wasn't refined. The phonons were calculated directly at none of the wavevectors that would double the primitive cell, so an instability there could be missed.", "The Fermi level lies on a narrow peak, where the density of states is 25% above its mean over about 0.2 eV either way. The smeared phonons don't feel that peak, and scattering would wash it out, so λ may be too high. Spin fluctuations are left out, and if they are strong here they would add to the resistivity."]}, "run_times": {"this_property": ["r²SCAN single point, 2 runs (6 atoms): 7 s (192 k-points) and 33 s (12×12×12 k-mesh) on 4 vCPUs (Intel Xeon).", "r²SCAN relaxation (6 atoms, 9×9×9 k-mesh, 6 steps): 28 s on 4 vCPUs (Intel Xeon).", "r²SCAN DFPT electron–phonon coupling with its ground state, Boltzmann resistivity and Eliashberg equations (6 atoms, 9×9×9 k-mesh, 3×3×3 q-mesh, 20×20×20 fine k- and q-mesh): 36 min on 60 vCPUs (Intel Xeon).", "Together these used 36 vCPU-hours."]}}